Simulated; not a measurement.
{"formula": "FeIn2SbO7", "space_group": "Imma", "property": "band gap and magnetic moments under pressure", "method": {"name": "r²SCAN+U (U = 2.5 eV on Fe), from cells of slightly less and more volume with the shape and atoms relaxed, at 0 K", "program": "dft", "known_error": "In our tests of r²SCAN on nine mostly stiff crystals without moments, the gap's dE/d ln V was on average 1.0 eV from the measured one and its dE/dP 7 meV per GPa, though a soft crystal's error per GPa can be many times that, and those tests say nothing of a magnet's slopes."}, "notes": ["The slopes leave out spin–orbit coupling, which can change them.", "The remaining notes are on the crystal's structure and ground state.", "In our tests on oxides, the gap in r²SCAN with a U missed measured ones by 0.5 eV on average, and was about as often too wide as too narrow.", "r²SCAN+U can choose the wrong magnetic order, or give one to a crystal that really has none."], "structure": {"cell": {"a": 7.099, "b": 7.174, "c": 10.047}, "sites": [["Fe", "4c", 0.25, 0.25, 0.25], ["In", "4a", 0, 0, 0], ["In", "4d", 0.25, 0.25, 0.75], ["Sb", "4b", 0, 0, 0.5], ["O", "4e", 0, 0.25, 0.1502], ["O", "4e", 0, 0.25, 0.576], ["O", "4e", 0, 0.25, 0.8678], ["O", "16j", 0.2051, 0.0322, 0.372]], "relaxed_in": "r²SCAN+U (U = 2.5 eV on Fe)", "starting_structure": "a calculated one from the Alexandria database"}, "values": {"gap_slope_with_pressure_meV_per_GPa": 8.4, "gap_slope_with_log_volume_eV": -1.57, "least_direct_gap_slope_with_log_volume_eV": -2.6, "log_moment_slope_with_log_volume": 0.12, "hydrostatic_bulk_modulus_GPa": 188}, "ground_state": {"method": "r²SCAN+U", "program": "dft", "energy_above_hull_meV_per_atom": 84, "band_gap_eV": 1.06, "band_gap_with_spin_orbit_eV": 1.06, "magnetic_order": "antiferromagnetic"}, "notes_on_the_results": {"notes": ["With 2% less and more volume (steps of 0.02 in ln V), and the shape and atoms relaxed, in the same magnetic order, the pressure changes by +3.94 and −3.57 GPa, which is a bulk modulus of 188 GPa. Each 1% of volume changes a by 0.46%, b by 0.22% and c by 0.32%.", "The r²SCAN+U gap changes by +32 meV when squeezed and by −31 meV when stretched, so dE/d ln V is −1.57 eV and dE/dP is 8.4 meV per GPa.", "The least direct gap changes by +53 meV when squeezed and by −51 meV when stretched, so its dE/d ln V is −2.60 eV and its dE/dP is 13.9 meV per GPa.", "The integral of the spin density's size, which is 0.43 μB per atom, changes by −0.25% when squeezed and by +0.24% when stretched, so d ln m/d ln V is 0.12."]}, "run_times": {"this_property": ["r²SCAN+U relaxation in a fixed cell, 6 runs (22 atoms, 144 k-points, spin-polarised): from 29 s (2 steps) to 42 s (4 steps) on 16 vCPUs (AMD EPYC), summing to 3.7 min.", "r²SCAN+U single point with band energies, 3 runs (22 atoms, 144 k-points, bands at 50 k-points, spin-polarised): 23 to 26 s each on 16 vCPUs (AMD EPYC), summing to 74 s.", "Together these used 79 vCPU-minutes."]}}